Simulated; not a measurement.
{"formula": "Ag8GeS6", "space_group": "Pna2_1", "property": "an insulator's quasiparticle gap, as photoemission measures it", "method": {"name": "G₀W₀, starting from the crystal as relaxed in r²SCAN", "program": "dft", "settings": {"start": "r²SCAN"}, "as_run": ["G₀W₀ from r²SCAN, by the DFT code, on the structure that r²SCAN relaxed in the DFT code, with the screening's full dependence on frequency and without spin–orbit coupling or phonons."], "by_quantity": ["band gap, least direct gap: G₀W₀ from r²SCAN"], "in_general": "One step of many-body perturbation theory corrects a starting functional's band edges for screened exchange and correlation. Excitons, phonons and spin–orbit coupling, which usually lower absorption edges, are left out. Started from r²SCAN it averaged 0.1 eV above 24 simple solids' measured gaps, and started from HSE06 0.3, scattering by 0.2. Those tests extrapolated the basis, where this calculation takes the DFT code's correction for it, and their errors needn't hold where compact d or f levels form a band edge. The DFT code calculates the quasiparticle levels. Our own scripts extrapolate them in k-points, apply the DFT code's correction for the incomplete basis, interpolate the corrections onto the crystal's denser bands, and for heavy atoms may estimate spin–orbit coupling from its effect in r²SCAN."}, "notes": ["G₀W₀ from r²SCAN, by the DFT code, on the structure that r²SCAN relaxed in the DFT code, with the screening's full dependence on frequency and without spin–orbit coupling or phonons."], "caution": "Some of these results are doubtful; see the notes after them.", "values": {"band_gap_by_G₀W₀_from_r²SCAN_in_eV": 1.63, "least_direct_gap_by_G₀W₀_from_r²SCAN_in_eV": 1.63, "excess_of_the_least_direct_gap_over_the_band_gap_by_G₀W₀_from_r²SCAN_in_eV": 0}, "structure": {"cell": {"a": 15.187, "b": 7.489, "c": 10.618}, "sites": [["Ag", "4a", 0.0137, 0.0175, 0], ["Ag", "4a", 0.059, 0.2337, 0.2236], ["Ag", "4a", 0.0683, 0.5725, 0.9048], ["Ag", "4a", 0.0911, 0.6064, 0.5825], ["Ag", "4a", 0.1324, 0.2698, 0.7582], ["Ag", "4a", 0.2234, 0.0057, 0.9714], ["Ag", "4a", 0.2305, 0.8765, 0.5755], ["Ag", "4a", 0.2407, 0.6353, 0.7945], ["Ge", "4a", 0.1234, 0.7317, 0.2372], ["S", "4a", 0.004, 0.7274, 0.1164], ["S", "4a", 0.1139, 0.8259, 0.7549], ["S", "4a", 0.1204, 0.2709, -0.0056], ["S", "4a", 0.1217, 0.4942, 0.3631], ["S", "4a", 0.1276, 0.9727, 0.3612], ["S", "4a", 0.2402, 0.7286, 0.1125]], "relaxed_in": "r²SCAN", "starting_structure": "a measured one from the Crystallography Open Database"}, "notes_on_the_results": {"notes": ["Band gap by G₀W₀: 1.63 eV, direct, at Γ.", "In r²SCAN, G₀W₀'s two edge states lie 0.95 eV apart. With bare exact exchange in place of r²SCAN's exchange and correlation they would lie 7.2 eV apart, so screening takes back 5.5 eV. The quasiparticles' weights Z are 0.76 at the top and 0.78 at the bottom.", "Convergence: 8 k-points, with the screening and the empty bands cut off at 100 eV, give an unconverged 1.37 eV between the final edge states. Extrapolating the mesh, from 4 and 8 points, changes that by +0.02 eV. The DFT code's own correction for the incomplete basis, taken from two further runs on that finer mesh, one without it and one with it and with the program's own choice of bands and screening cutoff, changes those states' separation by +0.24 eV. The numerical error is about ±0.25 eV, mostly from the basis. That error's share from the basis isn't measured for this crystal, but is taken as 40% of the correction, and at least 0.25 eV.", "The compact d levels of Ag converge very slowly with the basis in GW, so where they form a band edge, the gap rests on the DFT code's correction for that basis, and may be off by a few tenths of an eV. Spin–orbit coupling changes r²SCAN's gap by under 0.02 eV."], "on_the_method": {"caveats": ["The compact d levels of Ag converge very slowly with the basis in GW, so where they form a band edge, the gap rests on the DFT code's correction for that basis, and may be off by a few tenths of an eV.", "The numerical error is about ±0.25 eV, mostly from the basis. That error's share from the basis isn't measured for this crystal, but is taken as 40% of the correction, and at least 0.25 eV."], "uncertainty_of_the_calculation": {"band gap": "0.25 eV"}}}, "run_times": {"this_calculation": ["G₀W₀@r²SCAN quasiparticle energies with their ground state (60 atoms, 2 k-points, 3,146 bands, 100 eV screening cutoff): 93 s on 16 vCPUs (AMD EPYC).", "G₀W₀@r²SCAN quasiparticle energies with their ground state, 2 runs (60 atoms, 3,146 bands, 100 eV screening cutoff): 8.2 min (4 k-points) and 17 min (8 k-points) on 60 vCPUs (Intel Xeon).", "G₀W₀@r²SCAN quasiparticle energies without the basis correction, with their ground state (60 atoms, 8 k-points, 3,146 bands, 100 eV screening cutoff): 12 min on 60 vCPUs (Intel Xeon).", "G₀W₀@r²SCAN quasiparticle energies with the basis correction, with their ground state (60 atoms, 8 k-points, 1,946 bands, 100 eV screening cutoff): 2.3 min on 60 vCPUs (Intel Xeon).", "r²SCAN single point with band energies (60 atoms, 24 k-points, bands at 1 k-point): 47 s on 16 vCPUs (AMD EPYC).", "r²SCAN+SOC single point with band energies (60 atoms, 12 k-points, with a search for the band edges over many further k-points): 4.9 min on 16 vCPUs (Intel Xeon).", "Together these used 42 vCPU-hours."]}}